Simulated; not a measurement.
{"formula": "C6H8KN5O2", "space_group": "C2/c", "property": "surface energy and band edges", "of": {"face": "(2 0 -1)", "terminations": ["2 H (out of C2H3), with KH (out of KH2) at 0.42 Å, O at 0.69 Å, C2H (out of C2H3) at 0.80 Å and N at 0.97 Å beneath it as cut", "2 H (out of C2H3), with H (out of KH2) at 0.43 Å, O at 0.69 Å, C2H (out of C2H3) at 0.80 Å and N at 0.97 Å beneath it as cut"]}, "method": {"name": "r²SCAN+rVV10 on a slab", "program": "dft"}, "notes": ["The cut isn't flat, but goes round some atoms.", "The cut breaks 2.3 K–O (2.69 to 2.70 Å) and 1.2 K–N (2.87 Å) bonds per nm², besides 2.3 H···N (1.81 Å) hydrogen bonds, for the two new faces together.", "The slab's two sides differ, so its energy and stress are their means, and any pair of numbers is in the order of the terminations.", "The slab is bare and stoichiometric. A learned potential (PET-OMat) chose its cut.", "The remaining notes are on the crystal's structure and ground state.", "The gap in r²SCAN+rVV10 is typically 20 to 30% too narrow, by our tests."], "caution": "Some of these results are doubtful; see the notes after them.", "structure": {"cell": {"a": 12.009, "b": 12.257, "c": 7.041, "beta": 116.21}, "sites": [["K", "4a", 0, 0, 0], ["C", "4e", 0, 0.413, 0.25], ["C", "4e", 0, 0.5316, 0.25], ["C", "8f", 0.101, 0.2415, 0.2762], ["C", "8f", 0.1059, 0.3544, 0.2785], ["O", "8f", 0.1576, 0.0925, 0.8668], ["N", "4e", 0, 0.1845, 0.25], ["N", "8f", 0.0605, 0.3041, 0.7835], ["N", "8f", 0.1015, 0.4062, 0.8061], ["H", "8f", 0.1361, 0.1705, 0.8458], ["H", "8f", 0.1819, 0.1943, 0.2952], ["H", "8f", 0.1898, 0.3958, 0.2974], ["H", "8f", 0.2411, 0.0889, 0.9857]], "relaxed_in": "r²SCAN+rVV10", "starting_structure": "a measured one from the Crystallography Open Database", "slab": {"atoms": 132, "thickness_A": 16.4, "surface_cell": {"a": 9.27, "b": 9.27, "gamma": 97.2}}}, "values": {"mean_surface_energy_J_per_m2": null, "ionisation_energy_eV": null, "electron_affinity_eV": null}, "ground_state": {"method": "r²SCAN+rVV10", "program": "dft", "energy_above_hull_meV_per_atom": 199, "magnetic_order": "none"}, "notes_on_the_results": {"notes": ["As cut, the slab has an electric field inside, from a polar cut or from charge that passes between its sides, and it wasn't relaxed. Another termination of this face needn't have one. Such a field tilts a slab's levels, and makes its energy depend on its thickness. So its figures are unreliable, and none is given as a value.", "The remaining notes are on the crystal's structure and ground state.", "Its volume ends 6% smaller than in the measured structure from which it began. The calculation leaves out thermal and zero-point expansion."], "on_the_method": {"known_error": "None applies, since it gives no value."}}, "run_times": {"this_property": ["The learned potential PET-OMat, first guess at the structure, which DFT may not use (44 atoms): 15 s on 4 vCPUs (AMD EPYC).", "The learned potential PET-OMat, screening and relaxations of candidate slabs, 6 runs: from 7 s (at most 128 atoms) to 12 min (at most 200 atoms, 8 faces) on 16 vCPUs, summing to 34 min.", "r²SCAN+rVV10 single point, 21 runs: from 8 s (44 atoms, 36 k-points) to 8.4 min (264 atoms, 25 k-points, cell with vacuum) on 16 vCPUs (Intel Xeon), summing to 42 min.", "r²SCAN+rVV10 relaxation in a fixed cell, 4 runs (cell with vacuum): from 67 s (132 atoms, 6 k-points, 11 steps) to 5.2 min (264 atoms, 4 k-points, 12 steps) on 16 vCPUs (Intel Xeon), summing to 11 min.", "r²SCAN+rVV10 single point with band energies, 3 runs: from 5 s (44 atoms, 18 k-points, bands at 1 k-point) to 3.8 min (264 atoms, 4 k-points, bands at 12 k-points, cell with vacuum) on 16 vCPUs (Intel Xeon), summing to 5.2 min.", "r²SCAN+rVV10 single point with band energies (44 atoms, 12 k-points, bands at 1 k-point): 9 s on 4 vCPUs (Intel Xeon).", "HSE06 single point with band energies (44 atoms, 12 k-points, bands at 3 k-points): 18 s on 16 vCPUs (Intel Xeon).", "HSE06 single point, 2 runs (2 k-points, cell with vacuum): 46 s (132 atoms) and 2.3 min (176 atoms) on 16 vCPUs (Intel Xeon).", "Together these used 25 vCPU-hours.", "These runs were for 6 cuts of its faces together."]}}